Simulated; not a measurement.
{"formula": "CuC6O6S2F4·6H2O", "space_group": "P-1", "property": "relaxed structure and formation energy", "method": {"name": "r²SCAN+rVV10", "program": "dft", "known_error": "On molecular and organic crystals with hydrogen in our tests, none with a Hubbard U, it put 14 formation energies 0.1 eV per atom below their measured enthalpies, and made volumes 5% too small, on average. Its competing phases and elements may have used any of our builds. Put on one zero, their energies agreed within 0.13 meV per atom in nine of ten, but about one magnetic run in fifty ended in another state."}, "notes": ["The hull is built from a list of measured and predicted phases of these elements, in the same method. Most of those were relaxed by a learned potential and then loosely by DFT, which in a few left the potential's cell as it was.", "In our tests the cohesive energies of 22 transition metals missed by 0.4 eV per atom on average, and a compound carries its elements' errors in proportion.", "The formation energy leaves out zero-point energy, which matters with so much hydrogen.", "The cohesive energy is relative to free atoms, and not to free molecules.", "A label such as H1 counts that element's sites, in the structure's order.", "Our list of phases has no other structure of this formula, so none was compared.", "r²SCAN binds monovalent Cu in oxides too weakly against divalent Cu and the metal, by about 0.1 eV for each Cu atom in our test against measurement. So it makes Cu₂O unstable against CuO and Cu, though the real one is stable.", "Without a U, the gap in r²SCAN+rVV10 of a compound with moments on an open d shell can be several times too narrow.", "r²SCAN+rVV10 can choose the wrong magnetic order, or give one to a crystal that really has none."], "caution": "Some of these results are doubtful; see the notes after them.", "structure": {"cell": {"a": 4.983, "b": 7.439, "c": 10.542, "alpha": 88.27, "beta": 76.03, "gamma": 73.04}, "sites": [["Cu", "1a", 0, 0, 0], ["H", "2i", 0.0906, 0.2877, 0.0879], ["H", "2i", 0.1037, 0.681, 0.1028], ["H", "2i", 0.3088, 0.7818, 0.143], ["H", "2i", 0.3492, 0.1163, 0.1094], ["H", "2i", 0.4152, 0.031, 0.7517], ["H", "2i", 0.4109, 0.8174, 0.7621], ["C", "2i", 0.0392, 0.6509, 0.557], ["C", "2i", 0.1095, 0.3215, 0.5407], ["C", "2i", 0.1542, 0.472, 0.5989], ["O", "2i", 0.0858, 0.4818, 0.849], ["O", "2i", 0.2138, 0.7713, 0.0738], ["O", "2i", 0.2018, 0.1583, 0.057], ["O", "2i", 0.3966, 0.9305, 0.8112], ["O", "2i", 0.4835, 0.5831, 0.7162], ["O", "2i", 0.5142, 0.2524, 0.7198], ["S", "2i", 0.3258, 0.4455, 0.7313], ["F", "2i", 0.061, 0.8032, 0.6121], ["F", "2i", 0.2067, 0.1456, 0.5759]], "relaxed_in": "r²SCAN+rVV10", "before_relaxation": {"source": "a measured one from the Crystallography Open Database", "space_group": "P-1", "cell": {"a": 5.104, "b": 7.447, "c": 10.778, "alpha": 85.63, "beta": 77.45, "gamma": 76.02}, "sites": [["Cu", "1a", 0, 0, 0], ["H", "2i", 0.112, 0.251, 0.0927], ["H", "2i", 0.119, 0.694, 0.0994], ["H", "2i", 0.287, 0.771, 0.124], ["H", "2i", 0.314, 0.123, 0.1], ["H", "2i", 0.39, 0.02, 0.773], ["H", "2i", 0.39, 0.866, 0.7833], ["C", "2i", 0.0143, 0.6541, 0.5567], ["C", "2i", 0.1239, 0.3284, 0.5424], ["C", "2i", 0.1428, 0.483, 0.601], ["O", "2i", 0.0782, 0.504, 0.8432], ["O", "2i", 0.1955, 0.772, 0.0781], ["O", "2i", 0.1964, 0.157, 0.062], ["O", "2i", 0.376, 0.9462, 0.8221], ["O", "2i", 0.4574, 0.6158, 0.7099], ["O", "2i", 0.4835, 0.2863, 0.7343], ["S", "2i", 0.3072, 0.4714, 0.7327], ["F", "2i", 0.0086, 0.8084, 0.6137], ["F", "2i", 0.2405, 0.1572, 0.5773]]}}, "values": {"formation_energy_eV_per_atom": -0.998, "energy_above_hull_meV_per_atom": 205, "cohesive_energy_eV_per_atom": 4.3, "band_gap_eV": 1.66, "gap_is_direct": false, "least_direct_gap_eV": 1.68, "density_g_per_cm3": 2.2, "volume_Å3_per_atom": 9.8, "magnetic_order": "ferromagnetic", "kind_of_order_is_decided_in_this_method": false, "net_moment_μB_per_formula_unit": 1.0, "dimensions_of_bonding": 0, "is_polar": false, "nearest_neighbours_Å": {"H–O": 0.97, "C–F": 1.33, "C–C": 1.39, "O–S": 1.45, "Cu–O": 1.95}, "neighbours": {"Cu": "6 O (2 at 1.95, 2 at 1.97 and 2 at 2.39 Å) [CuO₆ octahedron, uneven bonds, angles 85 to 95°]", "H1, H2, H4 and H6": "1 O at 0.98 to 1.00 Å, facing 1 O at 1.63 to 1.75 Å (O–H···O 161 to 179°)", "H3 and H5": "1 O at 0.97 to 0.98 Å, facing 1 O at 1.84 to 1.85 Å (O–H···O 148 to 167°)", "C1 and C2": "1 F at 1.33 Å and 2 C at 1.39 Å", "C3": "2 C at 1.39 Å (117° apart) and 1 S at 1.78 Å", "O1, O5 and O6": "1 S at 1.45 to 1.47 Å", "O2 and O3": "2 H at 0.98 to 1.00 Å (106° apart) and 1 Cu at 1.95 to 1.97 Å", "O4": "2 H at 0.97 and 0.98 Å (110° apart) and 1 Cu at 2.39 Å", "S": "3 O (1 at 1.45, 1 at 1.46 and 1 at 1.47 Å) and 1 C at 1.78 Å", "F1 and F2": "1 C at 1.33 Å"}, "lowest_mixture_of_other_formulas": [{"formula": "(H3O)F", "space_group": "Pnma", "share_of_atoms": 0.54, "formation_energy_eV_per_atom": -1.363, "structure_is_from": "the Materials Project"}, {"formula": "CO2", "space_group": "Pa-3", "share_of_atoms": 0.324, "formation_energy_eV_per_atom": -1.384, "structure_is_from": "the Materials Project"}, {"formula": "CuS2", "space_group": "Pnnm", "share_of_atoms": 0.081, "formation_energy_eV_per_atom": -0.214, "structure_is_from": "the Materials Project"}, {"formula": "C", "share_of_atoms": 0.054}], "energy_above_that_mixture_meV_per_atom": 205}, "measured": ["The calculation began from the structure of COD 7015131 (Muesmann et al., Dalton Transactions, 2011, doi:10.1039/c0dt01223h).", "Measured: volume 10.48 Å³/atom (153 K, diffraction)."], "notes_on_the_results": {"notes": ["DFT reaches this structure both by itself and after a learned potential has taken the relaxation's first steps. No distortion of lower symmetry was looked for, except any that an order of spins or orbitals brings, so the crystal may be unstable against one.", "The lowest orders that were compared lie within 1 meV per magnetic atom of each other, so in this method the crystal would order only below about 10 K, if at all, unless other pairs of spins couple more strongly.", "Its volume ends 7% smaller than in the measured structure from which it began. The calculation leaves out thermal and zero-point expansion.", "The strongest bonds, judged by their lengths, form separate CuO₆H₁₂ and C₆O₆S₂F₄ groups, and the shortest contact between those is H–O at 1.63 Å. That joins two of one kind of part, and not parts of different kinds. Between atoms other than H it is O–O at 2.62 Å.", "The formation energy is relative to fcc Cu, H₂ molecules, graphite, O₂ molecules, orthorhombic S₈ and F₂ molecules.", "The relaxed crystal is itself among the listed phases, and the Materials Project or the COD lists a sample in its space group.", "The magnetic order is undecided, since the lowest states are too close to rank with confidence.", "The band gap is indirect, from the zone-boundary point k = (0, 0.5, −0.5) to the zone-boundary point k = (0.5, 0.5, 0.5). Both edges of the gap belong to the minority spin. The least direct gap within one spin lies at the zone-boundary point k = (0.5, 0.5, 0.5). Here k is in the reciprocal axes of the conventional cell."]}, "run_times": {"relaxation_and_ground_state": ["The learned potential PET-MAD, first guess at the structure, which DFT may not use (37 atoms): 35 s on 4 vCPUs (AMD EPYC).", "r²SCAN+rVV10 single point, 22 runs: from 5 s (37 atoms, 24 k-points, light settings) to 30 s (74 atoms, 48 k-points, spin-polarised, light settings) on 16 vCPUs, summing to 5.2 min.", "r²SCAN+rVV10 relaxation, 9 runs (spin-polarised): from 10 s (37 atoms, 24 k-points, 2 steps) to 2.1 min (74 atoms, 36 k-points, 16 steps) on 16 vCPUs (AMD EPYC), summing to 7.2 min.", "r²SCAN+rVV10 single point with band energies, 2 runs (37 atoms, 112 k-points, spin-polarised): 36 s (bands at 46 k-points) and 53 s (bands at 117 k-points) on 16 vCPUs (AMD EPYC).", "Together these used 3.7 vCPU-hours."]}}